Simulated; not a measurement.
{"formula": "Ba2Zn7F18", "space_group": "P-1", "property": "elastic stiffness", "method": {"name": "r²SCAN, from the stresses under strains of about 1% with the atoms relaxed, at 0 K", "program": "dft", "known_error": "In our tests of r²SCAN on semiconductors and insulators without moments, the bulk modulus was typically 6% from the measured one (167 crystals), and the shear modulus 4%, mostly too high (57)."}, "notes": ["The constants are the independent ones, in Voigt's notation, with x along a and y in the plane of a and b.", "The first three moduli are a polycrystal's, as Hill's means of Reuss's and Voigt's bounds, and they give the sound speeds and the Debye temperature. The hydrostatic bulk modulus is a single crystal's, in the limit of zero pressure. The minimum conductivity is Cahill's estimate of what vibrations alone would carry in the same solid fully disordered, at high temperature, and isn't the crystal's.", "An elastically stable crystal can still have unstable vibrations.", "The remaining notes are on the crystal's structure and ground state.", "The gap of a halide in r²SCAN is typically 25 to 35% too narrow, by our tests."], "structure": {"cell": {"a": 7.015, "b": 7.298, "c": 7.484, "alpha": 94.25, "beta": 92.98, "gamma": 116.28}, "sites": [["Ba", "2i", 0.3152, 0.689, 0.1316], ["Zn", "1a", 0, 0, 0], ["Zn", "2i", 0.1792, 0.3804, 0.6941], ["Zn", "2i", 0.1913, 0.8717, 0.6794], ["Zn", "2i", 0.391, 0.2693, 0.3773], ["F", "2i", 0.0803, 0.283, 0.9299], ["F", "2i", 0.0925, 0.126, 0.263], ["F", "2i", 0.101, 0.6048, 0.7832], ["F", "2i", 0.1107, 0.7736, 0.4244], ["F", "2i", 0.2835, 0.0093, 0.9442], ["F", "2i", 0.2994, 0.1769, 0.6227], ["F", "2i", 0.3194, 0.5119, 0.4726], ["F", "2i", 0.4797, 0.561, 0.8233], ["F", "2i", 0.4982, 0.9264, 0.6838]], "relaxed_in": "r²SCAN", "starting_structure": "a measured one from the Crystallography Open Database"}, "values": {"bulk_modulus_GPa": 79.3, "shear_modulus_GPa": 31.3, "young_modulus_GPa": 82.9, "poisson_ratio": 0.33, "elastically_stable": true, "elastic_constants_GPa": {"C11": 124, "C12": 61.8, "C13": 62.1, "C22": 126, "C23": 57.5, "C33": 107, "C44": 34.1, "C55": 33.0, "C66": 33.4, "C14": 2.1, "C15": -9.1, "C16": 1.3, "C24": -3.8, "C25": -0.3, "C26": -4.7, "C34": 3.6, "C35": -4.3, "C36": 1.6, "C45": 1.4, "C46": 0.0, "C56": 0.7}, "density_g_per_cm3": 5.23, "hydrostatic_bulk_modulus_GPa": 78.7, "bulk_modulus_bounds_GPa": [78.7, 79.9], "shear_modulus_bounds_GPa": [30.8, 31.8], "universal_anisotropy_index": 0.18, "bulk_over_shear_modulus": 2.54, "young_moduli_along_x_y_z_GPa": [77.9, 82.9, 67.3], "linear_compressibilities_along_x_y_z_per_TPa": [3.67, 3.71, 5.33], "longitudinal_sound_speed_km_per_s": 4.81, "transverse_sound_speed_km_per_s": 2.45, "mean_sound_speed_km_per_s": 2.74, "debye_temperature_K": 350, "minimum_lattice_thermal_conductivity_W_per_m_K": 1.0}, "ground_state": {"method": "r²SCAN", "program": "dft", "energy_above_hull_meV_per_atom": 0, "magnetic_order": "none"}, "run_times": {"this_property": ["r²SCAN relaxation in a fixed cell for the elastic constants, 13 runs (27 atoms, 60 k-points): from 21 s to 75 s (both of those: 4 steps) on 16 vCPUs, summing to 6.0 min."]}}